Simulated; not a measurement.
{"formula": "Ba12Pd6Sb", "space_group": "Im-3", "property": "relaxed structure and formation energy", "method": {"name": "r²SCAN", "program": "dft", "known_error": "On alloys and other crystals with few anions or none in our tests, it missed measured formation enthalpies by 0.05 eV per atom and volumes by 1.5% on average. Its competing phases and elements may have used any of our builds. Put on one zero, their energies agreed within 0.13 meV per atom in nine of ten, but about one magnetic run in fifty ended in another state."}, "notes": ["A learned potential took the relaxation's first steps, and DFT finished it. No distortion of lower symmetry was looked for, except any that an order of spins or orbitals brings, so the crystal may be unstable against one.", "The values with spin–orbit coupling rest on a further run, with no atom moved and the spins started along c. All the others leave it out.", "The hull is built from a list of measured and predicted phases of these elements, in the same method. Most of those were relaxed by a learned potential and then loosely by DFT, which in a few left the potential's cell as it was.", "In our tests the cohesive energies of 22 transition metals missed by 0.4 eV per atom on average, and a compound carries its elements' errors in proportion.", "The states at the Fermi level are averaged over about 0.1 eV.", "The formation energy is relative to bcc Ba, fcc Pd (ferromagnetic in r²SCAN, unlike the real metal; the moments lower that metal by about 10 meV per Pd atom) and rhombohedral Sb.", "Our list of phases has no other structure of this formula, so none was compared.", "r²SCAN can give a metal moments that are too large, or that the real one lacks, and can choose the wrong order."], "caution": "Some of these results are doubtful; see the notes after them.", "values": {"formation_energy_eV_per_atom": -0.542, "energy_above_hull_meV_per_atom": 47, "cohesive_energy_eV_per_atom": 3.26, "band_gap_eV": 0.0, "states_at_fermi_level_per_eV_per_atom": 0.62, "unenhanced_sommerfeld_coefficient_mJ_per_K2_per_mol_of_atoms": 1.46, "density_g_per_cm3": 5.43, "volume_Å3_per_atom": 38.77, "magnetic_order": "ferromagnetic", "kind_of_order_is_decided_in_this_method": true, "net_moment_μB_per_formula_unit": 0.91, "formation_energy_with_spin_orbit_eV_per_atom": -0.539, "band_gap_with_spin_orbit_eV": 0.0, "states_at_fermi_level_with_spin_orbit_per_eV_per_atom": 0.63, "dimensions_of_bonding": 3, "is_polar": false, "nearest_neighbours_Å": {"Pd–Pd": 2.75, "Ba–Pd": 3.13, "Ba–Sb": 4.07}, "neighbours": {"Ba": "3 Pd (1 at 3.13 and 2 at 3.29 Å) and 1 Sb at 4.07 Å", "Pd": "1 Pd at 2.75 Å and 6 Ba (2 at 3.13 and 4 at 3.29 Å)", "Sb": "12 Ba at 4.07 Å [icosahedron]"}, "lowest_mixture_of_other_formulas": [{"formula": "Ba2Pd", "space_group": "R3m", "share_of_atoms": 0.684, "formation_energy_eV_per_atom": -0.452, "structure_is_from": "OQMD"}, {"formula": "BaPd", "space_group": "P6_3/mmc", "share_of_atoms": 0.175, "formation_energy_eV_per_atom": -0.589, "structure_is_from": "the Materials Project"}, {"formula": "Ba5Sb3", "space_group": "P6_3/mcm", "share_of_atoms": 0.14, "formation_energy_eV_per_atom": -1.255, "structure_is_from": "the Materials Project"}], "energy_above_that_mixture_meV_per_atom": 47}, "structure": {"cell": {"a": 11.378}, "sites": [["Ba", "24g", 0, 0.1803, 0.3094], ["Pd", "12e", 0.1209, 0, 0.5], ["Sb", "2a", 0, 0, 0]], "relaxed_in": "r²SCAN", "before_relaxation": {"source": "a calculated one from the Alexandria database", "space_group": "Im-3", "cell": {"a": 11.474}, "sites": [["Ba", "24g", 0, 0.1805, 0.3074], ["Pd", "12e", 0.1204, 0, 0.5], ["Sb", "2a", 0, 0, 0]]}}, "notes_on_the_results": {"notes": ["In its magnetic order, a distortion strains the crystal by up to 0.2% and shifts atoms by up to 0.03 Å, which is averaged out in the structure that is given."]}, "run_times": {"relaxation_and_ground_state": ["The learned potential PET-MAD, first guess at the structure, which DFT may not use (19 atoms): 15 s on 4 vCPUs (AMD EPYC).", "r²SCAN single point, 2 runs (19 atoms): 25 s (4×4×4 k-mesh, light settings) and 37 s (3×3×3 k-mesh, spin-polarised) on 4 vCPUs (Intel Xeon).", "r²SCAN single point, 7 runs (spin-polarised, light settings): from 11 s (19 atoms, 4×4×4 k-mesh) to 1.7 min (38 atoms, 32 k-points) on 16 vCPUs (Intel Xeon), summing to 5.2 min.", "r²SCAN relaxation, 6 runs (19 atoms): from 10 s (4×4×4 k-mesh, 5 steps) to 76 s (5×5×5 k-mesh, spin-polarised, 5 steps) on 16 vCPUs, summing to 3.0 min.", "r²SCAN single point with band energies (19 atoms, 5×5×5 k-mesh, bands at 50 k-points, spin-polarised): 86 s on 16 vCPUs (Intel Xeon).", "r²SCAN single point with density of states (19 atoms, 3×3×3 k-mesh, 6×6×6 k-mesh for the density of states, spin-polarised): 39 s on 16 vCPUs (Intel Xeon).", "r²SCAN+SOC single point with density of states (19 atoms, 3×3×3 k-mesh, 6×6×6 k-mesh for the density of states): 7.2 min on 16 vCPUs (Intel Xeon).", "Together these used 4.8 vCPU-hours."]}}